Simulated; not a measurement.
{"formula": "HfMoMn4", "space_group": "F-43m", "property": "magnetic moments under pressure", "method": {"name": "r²SCAN, from cells of slightly less and more volume with the shape and atoms relaxed, at 0 K", "program": "dft", "known_error": "In our tests of r²SCAN on three strongly magnetic metals, the net moment's fall with pressure was within 12% of the measured one in two of them, but three times too small in YFe₂, and in 29 crystals whose d ln m/d ln V was 1 or more, another meta-GGA found no magnetic order in half, and typically differed by a factor of two in the rest."}, "notes": ["r²SCAN can give V, Cr or Mn moments that are too large, or that the real metal lacks, and may then make it far too soft. In one test, on ten metals in which a third or more of the atoms were of those elements and had at least 1 μB, three bulk moduli were 24 to 43% below the measured ones, and the rest within 18%.", "The values leave out spin–orbit coupling.", "The remaining notes are on the crystal's structure and ground state.", "r²SCAN can give a metal moments that are too large, or that the real one lacks, and can choose the wrong order.", "r²SCAN's large moments on Mn made several metals' volumes over 5% too large in our tests."], "caution": "The crystal's structure or ground state is in some doubt; see the notes after the results.", "structure": {"cell": {"a": 7.093}, "sites": [["Hf", "4a", 0, 0, 0], ["Mo", "4c", 0.25, 0.25, 0.25], ["Mn", "16e", 0.6249, 0.6249, 0.6249]], "relaxed_in": "r²SCAN", "starting_structure": "a calculated one from the Alexandria database"}, "values": {"log_moment_slope_with_log_volume": 1.37, "hydrostatic_bulk_modulus_GPa": 110}, "ground_state": {"method": "r²SCAN", "program": "dft", "energy_above_hull_meV_per_atom": 82, "magnetic_order": "antiferromagnetic"}, "notes_on_the_results": {"notes": ["With 2% less and more volume (steps of 0.02 in ln V), and the shape and atoms relaxed, in the same magnetic order, the pressure changes by +2.26 and −2.13 GPa, which is a bulk modulus of 110 GPa.", "The integral of the spin density's size, which is 2.35 μB per atom, changes by −2.83% when squeezed and by +2.64% when stretched, so d ln m/d ln V is 1.37.", "The remaining notes are on the crystal's structure and ground state.", "In its magnetic order, a distortion strains the crystal by up to 1.0% and shifts atoms by up to 0.05 Å, which is averaged out in the structure that is given."]}, "run_times": {"this_property": ["r²SCAN relaxation in a fixed cell, 6 runs (12 atoms, 500 k-points, spin-polarised): from 72 s (1 step) to 3.1 min (5 steps) on 16 vCPUs (Intel Xeon), summing to 11 min."]}}